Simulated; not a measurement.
{"formula": "BaSrAuAs", "space_group": "F-43m", "property": "relaxed structure and formation energy", "method": {"name": "r²SCAN+rVV10", "program": "our DFT code", "known_error": "On compounds with a large volume per atom in our tests, it missed measured formation enthalpies by 0.06 eV per atom and volumes by 1.7% on average. Its competing phases and elements may have used any of our builds. Put on one zero, their energies agreed within 0.13 meV per atom in nine of ten, but about one magnetic run in fifty ended in another state."}, "notes": ["A learned potential took the relaxation's first steps, and DFT finished it. No distortion of lower symmetry was looked for, except any that an order of spins or orbitals brings, so the crystal may be unstable against one.", "The values with spin–orbit coupling rest on a further run, with no atom moved. All the others leave it out. In our tests on six compounds, our DFT code and VASP differed by 0.01 eV per atom on average in the coupling's effect on the formation energy.", "The hull is built from a list of measured and predicted phases of these elements, in the same method. Most of those were relaxed by a learned potential and then loosely by DFT, which in a few left the potential's cell as it was.", "In our tests the cohesive energies of 22 transition metals missed by 0.4 eV per atom on average, and a compound carries its elements' errors in proportion.", "The formation energy is relative to bcc Ba, fcc Sr (ferromagnetic in r²SCAN+rVV10, unlike the real metal; the moments lower that metal by about 8 meV per Sr atom), fcc Au and grey As.", "Our list of phases has no other structure of this formula, so none was compared."], "caution": "Some of these results are doubtful; see the notes after them.", "values": {"formation_energy_eV_per_atom": -1.104, "energy_above_hull_meV_per_atom": 44, "cohesive_energy_eV_per_atom": 3.86, "band_gap_eV": 0.76, "gap_is_direct": false, "least_direct_gap_eV": 1.11, "density_g_per_cm3": 7.08, "volume_Å3_per_atom": 29.12, "magnetic_order": "none", "formation_energy_with_spin_orbit_eV_per_atom": -1.083, "band_gap_with_spin_orbit_eV": 0.71, "least_direct_gap_with_spin_orbit_eV": 1.03, "dimensions_of_bonding": 3, "is_polar": false, "nearest_neighbours_Å": {"Ba–As": 3.36, "Ba–Au": 3.36, "Sr–Au": 3.36}, "neighbours": {"Ba": "4 Au at 3.36 Å, 4 As at 3.36 Å and 6 Sr at 3.88 Å [BaAs₄ tetrahedron]", "Sr": "4 Au at 3.36 Å, 4 As at 3.36 Å and 6 Ba at 3.88 Å [SrAs₄ tetrahedron]", "Au": "4 Ba at 3.36 Å and 4 Sr at 3.36 Å", "As": "4 Ba at 3.36 Å and 4 Sr at 3.36 Å [AsBa₄Sr₄ cube]"}, "lowest_mixture_of_other_formulas": [{"formula": "Sr8AuAs5", "space_group": "I-4", "share_of_atoms": 0.438, "formation_energy_eV_per_atom": -1.305, "structure_is_from": "Alexandria"}, {"formula": "BaAu2", "space_group": "P6/mmm", "share_of_atoms": 0.3, "formation_energy_eV_per_atom": -0.771, "structure_is_from": "the Materials Project"}, {"formula": "Ba8AuAs5", "space_group": "I-4", "share_of_atoms": 0.263, "formation_energy_eV_per_atom": -1.316, "structure_is_from": "Alexandria"}], "energy_above_that_mixture_meV_per_atom": 44}, "structure": {"cell": {"a": 7.752}, "sites": [["Ba", "4a", 0, 0, 0], ["Sr", "4b", 0.5, 0.5, 0.5], ["Au", "4c", 0.25, 0.25, 0.25], ["As", "4d", 0.75, 0.75, 0.75]], "relaxed_in": "r²SCAN+rVV10", "before_relaxation": {"source": "a calculated one from the Alexandria database", "space_group": "F-43m", "cell": {"a": 7.869}, "sites": [["Ba", "4a", 0, 0, 0], ["Sr", "4b", 0.5, 0.5, 0.5], ["Au", "4c", 0.25, 0.25, 0.25], ["As", "4d", 0.75, 0.75, 0.75]]}}, "notes_on_the_results": {"notes": ["Through its 4 As, Ba shares edges with 6 Sr, and corners with 12 Ba (Ba–As–Ba 109°) and 4 Sr. Through its 4 As, Sr shares edges with 6 Ba, and corners with 4 Ba and 12 Sr (Sr–As–Sr 109°). That count leaves out Au.", "No moments survive from a start with parallel spins.", "The band gap is indirect, from L to a point near k = (0.44, 0, 0). The least direct gap lies at a point near k = (0.44, 0, 0). Here k is in the reciprocal axes of the conventional cell.", "At its size, the gap in r²SCAN+rVV10 is typically 20 to 40% too narrow, by our tests, and can be under half the real one."]}, "run_times": {"relaxation_and_ground_state": ["The learned potential PET-MAD, first guess at the structure, which DFT may not use (4 atoms): 10 s on 4 vCPUs (AMD EPYC).", "Our DFT code, r²SCAN+rVV10 single point, 3 runs (4 atoms): from 6 s (4×4×4 k-mesh, spin-polarised) to 7 s (7×7×7 k-mesh) on 4 vCPUs (AMD EPYC), summing to 19 s.", "Our DFT code, r²SCAN+rVV10 relaxation (4 atoms, 6×6×6 k-mesh, 4 steps): 9 s on 4 vCPUs (AMD EPYC).", "Our DFT code, r²SCAN+rVV10 single point with band energies, 4 runs (4 atoms, 6×6×6 k-mesh): from 9 s (bands at 47 k-points) to 10 s (bands at 24 k-points) on 4 vCPUs (AMD EPYC), summing to 38 s.", "Our DFT code, r²SCAN+rVV10+SOC single point with band energies (4 atoms, 5×5×5 k-mesh, bands at 9 k-points): 16 s on 4 vCPUs (AMD EPYC).", "Together these used 6.1 vCPU-minutes."]}}